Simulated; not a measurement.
{"film": "borophosphosilicate glass with three B and two P to 14 Si", "guest": "W", "method": "Plane-wave PAW DFT in our DFT code, at Γ, in fixed periodic cells with one added atom of the guest. Many starts were proposed by a learned potential, and r²SCAN found every structure here, with a cutoff of 330 eV, coarse grids and a held total spin. Energies are single points at those structures, with a free spin and the program's search for lower electronic states, in r²SCAN, r²SCAN+rVV10 and PBEsol at 570 eV, and in HSE06 and DD-PBE0 at 510 eV. (The cutoffs are smooth, and the program's warnings quote their upper ends, 10% higher.) Another method may prefer another site, spin or path than r²SCAN's. DD-PBE0 is PBE0 with 1/ε∞ of exact exchange, here 0.46. A full shell with a wide gap was tested for a magnetic state only in r²SCAN. There is no spin–orbit coupling, and no thermal or zero-point term. A cell's highest filled and lowest empty Kohn–Sham levels are given where they lie at the guest, shifted for its images, which can put them outside the gap.", "cells": "The film is modelled by 5 periodic cells, with no surface, which were chosen from 12 for a low energy and a wide gap. Each was built from chosen groups, with no dangling bond, by Wooten, Winer and Weaire's bond switching on our own rough springs, at a chosen 2.18 g/cm³, so its chemistry is assumed, and a deposited film has more defects. The learned potential PET-MAD-S 1.6 then relaxed each, with or without a brief anneal, and kept whichever of 40 or more local disturbances lowered it, and r²SCAN+rVV10 relaxed it to zero stress. This record uses 2 of them.", "check_against_measurements": "We found no measured energy of solution or charge level to check these against. Ten ions' bonds in silica, two silicate glasses and As₂Se₃ were a mean of 3.7% from those in X-ray absorption, and mostly too long, which missed our mark of 3%. The measured ions have compensating charges nearby, which these lack, and six are in a glass of another composition.", "known_errors": "Cells scatter by a median 0.14 eV, and in 10 trials another seed's first search moved the stablest energy by a mean of 0.15 eV (each about 6% of a typical one), and at worst by 0.65 eV. In cells four times as large, 9 energies at charge +1 moved by a mean of 0.02 eV (about 1%), 16 at +2 by 0.10 eV (2%), and 10 at higher charges by 0.25 eV (5%), and at worst by 0.53 eV. About a tenth of charged sites have a potential that is centred away from the guest, and can be further off. VASP's r²SCAN, at the same structures, differed from 21 energies of solution by a mean of 0.04 eV (1.5%). A search twice as hard found a site over 0.1 eV lower for 16 of 81 charges, and ended that much higher for 3. Real films have rarer and deeper sites, and other defects, than a few small cells do, and their density may differ.", "film_alone": {"atoms_in_a_cell": {"Si": 28, "B": 6, "P": 4, "O": 75}, "density_g_per_cm3": 2.26, "r²SCAN_permittivity_at_Γ_as_a_median_of_three_cells": {"static": 3.95, "optical": 2.19}, "gap_at_Γ_eV": {"r²SCAN": 5.89, "r²SCAN+rVV10": 5.76, "PBEsol": 5.25, "HSE06": 7.01, "DD-PBE0": 9.91}}, "definitions": "An energy of solution is that of moving one atom from its own crystal (bcc W, relaxed in each semilocal method on a dense mesh), or from the vacuum, to the lowest site found in a cell. Any electrons go to or from the middle of that method's gap. A real contact sets another Fermi level, and each eV higher adds the charge × 1 eV, so a negative energy needn't mean that the metal dissolves. A charge is the whole cell's, and needn't be the guest's oxidation state. Its images are corrected by Kumagai and Oba's scheme. Charges from 0 to +3 were tried. A learned potential relaxed over 100 starts in a cell, in its voids and its bonds, and at each charge r²SCAN relaxed the lowest few and some others. The guest replaces no atom, so a slow reaction with the film could end lower. A charge has values only if r²SCAN leaves no loose electron, hole or spin in the film in at least half of the cells, though the film's own bonds may take up or give a pair of electrons. A level under 0 or over the gap lies in a band. Two of the film's atoms count as bonded up to 0.33 Å over their covalent radii's sum, unless both are Si, Ge, B or P and they share two or more N, O or C neighbours. A bond is listed as broken or made only if their distance also changes by over 0.5 Å, and a metal's contacts with metals, Si or Ge aren't listed.", "stablest_charge_at_mid-gap": {"r²SCAN": "0", "r²SCAN+rVV10": "0", "PBEsol": "0", "HSE06": "0", "DD-PBE0": "+1"}, "its_mean_energy_of_solution_eV": {"from_its_crystal": {"r²SCAN": 2.6, "r²SCAN+rVV10": 2.59, "PBEsol": 2.85}, "from_the_free_atom": {"r²SCAN": -5.33, "r²SCAN+rVV10": -5.77, "PBEsol": -6.29, "HSE06": -4.51, "DD-PBE0": -3.65}}, "references'_moments_μB": {"the_free_atom": 6.0}, "mean_charge_levels_over_the_valence_edge_eV": {"r²SCAN": {"+3/+2": 0.57, "+2/+1": 1.31, "+1/0": 2.02}, "r²SCAN+rVV10": {"+3/+2": 0.57, "+2/+1": 1.31, "+1/0": 2.0}, "PBEsol": {"+3/+2": -0.01, "+2/+1": 1.34, "+1/0": 1.77}, "HSE06": {"+3/+2": 1.77, "+2/+1": 2.11, "+1/0": 3.05}, "DD-PBE0": {"+3/+1": 3.9, "+1/0": 5.05}}, "methods_agree_on": {"the_stablest_charge": false, "the_sign_from_its_crystal": true, "the_sign_from_the_free_atom": true}, "by_charge": {"0": {"mean_from_its_crystal_eV": {"r²SCAN": 2.6, "r²SCAN+rVV10": 2.59, "PBEsol": 2.85}, "mean_from_the_free_atom_eV": {"r²SCAN": -5.33, "r²SCAN+rVV10": -5.77, "PBEsol": -6.29, "HSE06": -4.51, "DD-PBE0": -3.55}, "r²SCAN_lowest_sites": {"cell 1": {"from_its_crystal_eV": 2.62, "film's_bonds_changed": {"broken": {"P–O": 3}}, "neighbours_Å": "O 1.69, O 1.88, O 1.90, P 2.25, O 2.51", "guest's_Bader_charge_e": 2.35, "cell's_moment_μB": 0, "highest_filled_level": {"over_the_film's_valence_edge_eV": 1.89, "share_on_the_guest": 0.23}, "lowest_empty_level": {"over_the_film's_valence_edge_eV": 4.64, "share_on_the_guest": 0.5}, "atoms_within_3.6_Å_of_the_guest_xyz": "O -0.53 -0.34 -1.57; O -1.08 1.16 1.01; O 1.81 0.56 0.17; P -0.36 -1.99 0.99; O 0.20 -1.02 2.29; B -2.13 1.96 0.69; O -2.74 1.74 -0.52; Si 2.67 1.90 0.36; O 2.11 0.44 -2.77"}, "cell 2": {"from_its_crystal_eV": 2.58, "film's_bonds_changed": {"broken": {"P–O": 3}}, "neighbours_Å": "O 1.69, O 1.87, O 1.88, P 2.25, O 2.51", "guest's_Bader_charge_e": 2.34, "cell's_moment_μB": 0, "highest_filled_level": {"over_the_film's_valence_edge_eV": 1.98, "share_on_the_guest": 0.26}, "lowest_empty_level": {"over_the_film's_valence_edge_eV": 4.68, "share_on_the_guest": 0.48}, "atoms_within_3.6_Å_of_the_guest_xyz": "O -1.00 0.74 1.15; O 1.55 0.99 -0.30; O -0.85 -0.42 -1.63; P 0.66 -1.89 1.04; O 1.55 -1.93 -0.42; Si 3.12 1.10 0.05; Si -1.94 -1.26 -2.46; O -3.49 0.00 0.44; O 1.04 1.45 3.10; O -0.63 3.49 0.61"}}}, "+1": {"mean_from_its_crystal_eV": {"r²SCAN": 3.52, "r²SCAN+rVV10": 3.47, "PBEsol": 3.71}, "mean_from_the_free_atom_eV": {"r²SCAN": -4.4, "r²SCAN+rVV10": -4.88, "PBEsol": -5.44, "HSE06": -4.05, "DD-PBE0": -3.65}, "r²SCAN_lowest_sites": {"cell 1": {"from_its_crystal_eV": 3.46, "charge_correction_in_that_eV": 0.37, "film's_bonds_changed": {"broken": {"B–O": 1, "P–O": 3}, "made": {"B–O": 1, "P–O": 1}}, "neighbours_Å": "O 1.84, O 1.88, O 1.94, O 2.01", "guest's_Bader_charge_e": 2.3, "cell's_moment_μB": 1.0, "guest's_Hirshfeld_moment_μB": 0.81, "highest_filled_level": {"over_the_film's_valence_edge_eV": 1.39, "share_on_the_guest": 0.59}, "lowest_empty_level": {"over_the_film's_valence_edge_eV": 2.93, "share_on_the_guest": 0.58}, "atoms_within_3.6_Å_of_the_guest_xyz": "O 0.47 -1.50 0.97; O -0.36 1.85 -0.02; O 1.80 0.43 -0.58; O -1.88 -0.31 0.63; P -2.18 -0.57 -0.93; B -1.06 2.96 0.18; Si 0.95 -1.68 2.52; O -2.74 0.92 -1.41; Si 2.73 1.72 -0.34; O 0.86 -0.23 3.24; O 2.34 2.31 1.11"}, "cell 2": {"from_its_crystal_eV": 3.59, "charge_correction_in_that_eV": 0.44, "film's_bonds_changed": {"broken": {"P–O": 3}, "made": {"P–O": 1}}, "neighbours_Å": "O 1.68, O 1.85, O 1.87, P 2.41, O 2.51", "guest's_Bader_charge_e": 2.41, "cell's_moment_μB": 1.0, "guest's_Hirshfeld_moment_μB": 0.6, "highest_filled_level": {"over_the_film's_valence_edge_eV": 1.06, "share_on_the_guest": 0.47}, "lowest_empty_level": {"over_the_film's_valence_edge_eV": 2.53, "share_on_the_guest": 0.43}, "atoms_within_3.6_Å_of_the_guest_xyz": "O -1.00 0.68 1.17; O 1.58 0.95 -0.12; O -0.83 -0.19 -1.67; P 0.28 -2.30 0.67; O 1.56 -1.93 -0.37; Si -1.97 -1.04 -2.45; Si 3.16 1.15 0.16; O -0.57 -3.40 -0.52; O -3.52 0.11 0.59"}}}, "+2": {"mean_from_its_crystal_eV": {"r²SCAN": 5.16, "r²SCAN+rVV10": 5.04, "PBEsol": 4.99}, "mean_from_the_free_atom_eV": {"r²SCAN": -2.77, "r²SCAN+rVV10": -3.31, "PBEsol": -4.15, "HSE06": -2.66, "DD-PBE0": -2.35}, "r²SCAN_lowest_sites": {"cell 1": {"from_its_crystal_eV": 5.03, "charge_correction_in_that_eV": 1.56, "film's_bonds_changed": {"broken": {"B–O": 1, "P–O": 3}, "made": {"B–O": 1, "P–O": 1}}, "neighbours_Å": "O 1.81, O 1.84, O 1.87, O 1.88", "guest's_Bader_charge_e": 2.68, "cell's_moment_μB": 0, "highest_filled_level": {"over_the_film's_valence_edge_eV": -0.79, "share_on_the_guest": 0.26}, "lowest_empty_level": {"over_the_film's_valence_edge_eV": 1.56, "share_on_the_guest": 0.57}, "atoms_within_3.6_Å_of_the_guest_xyz": "O 1.63 0.55 -0.56; O -0.22 -1.29 1.30; O -0.60 1.49 0.95; O -0.86 -0.95 -1.38; P -1.64 0.52 -1.64; B -1.29 2.66 0.82; O -2.98 0.53 -0.75; Si 2.60 1.85 -0.15; Si 0.56 -1.64 2.73; O 2.12 2.23 1.32; O 1.96 -1.97 -2.16; O 0.61 -0.21 3.47"}, "cell 2": {"from_its_crystal_eV": 5.29, "charge_correction_in_that_eV": 1.73, "film's_bonds_changed": {"broken": {"P–O": 3}, "made": {"P–O": 1}}, "neighbours_Å": "O 1.79, O 1.82, O 1.82, O 1.92", "guest's_Bader_charge_e": 2.73, "cell's_moment_μB": 0, "highest_filled_level": {"over_the_film's_valence_edge_eV": -1.57, "share_on_the_guest": 0.25}, "lowest_empty_level": {"over_the_film's_valence_edge_eV": 1.28, "share_on_the_guest": 0.54}, "atoms_within_3.6_Å_of_the_guest_xyz": "O 1.05 1.27 0.70; O 1.21 -0.88 -1.04; O -1.23 0.44 -1.27; O -1.29 -0.55 1.31; P -0.40 -1.93 1.40; O -1.13 -2.80 0.07; Si -2.45 -0.38 -2.08; Si 2.71 1.68 0.77; Si 1.95 -2.26 -1.53; O 3.48 0.31 0.34"}}}, "+3": {"mean_from_its_crystal_eV": {"r²SCAN": 7.53, "r²SCAN+rVV10": 7.36, "PBEsol": 7.63}, "mean_from_the_free_atom_eV": {"r²SCAN": -0.4, "r²SCAN+rVV10": -1.0, "PBEsol": -1.51, "HSE06": -0.92, "DD-PBE0": -1.55}, "r²SCAN_lowest_sites": {"cell 1": {"from_its_crystal_eV": 7.67, "charge_correction_in_that_eV": 3.42, "film's_bonds_changed": {"broken": {"Si–O": 1}, "made": {"Si–O": 1}}, "neighbours_Å": "O 2.06, O 2.14, O 2.16, O 2.17, O 2.19, O 2.21", "guest's_Bader_charge_e": 2.08, "cell's_moment_μB": 3.0, "guest's_Hirshfeld_moment_μB": 2.38, "highest_filled_level": {"over_the_film's_valence_edge_eV": -0.5, "share_on_the_guest": 0.66}, "lowest_empty_level": {"over_the_film's_valence_edge_eV": 1.84, "share_on_the_guest": 0.64}, "atoms_within_3.6_Å_of_the_guest_xyz": "O -1.42 1.46 -0.26; O -0.56 -1.76 -1.08; O -0.46 -1.26 1.70; O 1.64 -1.41 0.05; O 0.84 0.63 -1.93; O 1.64 1.00 1.09; Si 1.03 -2.27 -1.25; Si 2.59 -0.42 1.05; Si -2.27 -1.76 -1.22; O -2.87 -1.45 0.24; P 1.81 -0.05 -2.86; O -2.49 -0.54 -2.25; P -2.00 2.57 -1.11; O 1.81 -1.59 -2.52; P -0.63 -2.70 2.13; O 0.76 3.41 0.36; Si 1.97 2.68 1.14"}, "cell 2": {"from_its_crystal_eV": 7.39, "charge_correction_in_that_eV": 3.49, "film's_bonds_changed": {"broken": {"Si–O": 1, "P–O": 3}, "made": {"Si–O": 1, "P–O": 2}}, "neighbours_Å": "O 1.68, O 1.86, O 1.94, O 2.01", "guest's_Bader_charge_e": 2.68, "cell's_moment_μB": 1.0, "guest's_Hirshfeld_moment_μB": 0.82, "highest_filled_level": {"over_the_film's_valence_edge_eV": -0.78, "share_on_the_guest": 0.63}, "lowest_empty_level": {"over_the_film's_valence_edge_eV": 1.14, "share_on_the_guest": 0.6}, "atoms_within_3.6_Å_of_the_guest_xyz": "O -1.04 0.44 1.24; O 0.96 1.44 -0.66; O 0.97 -1.60 0.54; O -0.97 -1.31 -1.17; Si 1.79 -2.65 -0.36; P -0.68 -2.68 -1.79; O -1.10 1.55 -2.78; Si 2.30 2.43 -0.51; O 0.84 -2.98 -1.69; O -3.17 0.61 -1.55"}}}}, "doubts": ["Some of these results are doubtful; see the notes after them."], "notes_on_the_results": {"doubts": ["No lower charge than the stablest was tried.", "At charge +3, the cells' sites rank quite differently in DD-PBE0 than in r²SCAN, so the mean there is probably too high, and its levels unsure."]}, "run_times": ["the guest's starting places, by geometry alone, 2 runs: 8 to 9 s each on 4 vCPUs (AMD EPYC 9755).", "relaxations with a learned potential, and not DFT, 16 runs (114 atoms): 7 to 31 s each on one shared H100.", "relaxations at each charge, in r²SCAN at the searches' cutoff, in our DFT code, 2 runs (114 atoms): 316 to 352 s each on one H100.", "single points in r²SCAN, then r²SCAN+rVV10, then PBEsol, with the search for lower states, in our DFT code, 10 runs (113 to 114 atoms): 68 to 371 s each on 8 vCPUs (AMD EPYC, AMD EPYC 9755, Intel Xeon).", "single points in HSE06, then DD-PBE0, with the search for lower states, in our DFT code, 2 runs (113 atoms): 15 to 17 s each on one H200.", "single points in HSE06, then DD-PBE0, with the search for lower states, in our DFT code, 8 runs (114 atoms): 33 to 65 s each on one H100.", "relaxations of the film with the guest taken out, in r²SCAN at the searches' cutoff, in our DFT code, 2 runs (113 atoms): 577 to 897 s each on 4 vCPUs (AMD EPYC 9755).", "single points in r²SCAN, with the search for lower states, in our DFT code, 2 runs (113 atoms): 62 to 208 s each on 8 vCPUs (AMD EPYC 9755).", "relaxations at each charge, in r²SCAN at the searches' cutoff, in our DFT code (114 atoms): 1,256 s on 4 vCPUs (AMD EPYC 9755).", "the free atom in r²SCAN, in our DFT code (1 atoms): 44 s on 8 vCPUs (AMD EPYC).", "the free atom in r²SCAN+rVV10, in our DFT code (1 atoms): 45 s on 8 vCPUs (AMD EPYC).", "the free atom in PBEsol, in our DFT code (1 atoms): 18 s on 8 vCPUs (AMD EPYC).", "the free atom in HSE06, in our DFT code (1 atoms): 46 s on 8 vCPUs (AMD EPYC).", "the free atom in DD-PBE0, in our DFT code (1 atoms): 78 s on 8 vCPUs (AMD EPYC 9755).", "the guest's own crystal, relaxed in r²SCAN, in our DFT code (1 atoms): 10 s on 8 vCPUs (AMD EPYC).", "the guest's own crystal, relaxed in r²SCAN+rVV10, in our DFT code (1 atoms): 9 s on 8 vCPUs (AMD EPYC).", "the guest's own crystal, relaxed in PBEsol, in our DFT code (1 atoms): 8 s on 8 vCPUs (AMD EPYC)."]}